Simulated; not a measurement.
{"formula": "Hf2ZrNi4Bi4", "space_group": "I-42m", "property": "Seebeck coefficient against doping and temperature", "of": {"carriers": "electrons"}, "method": {"name": "Boltzmann equation at a constant relaxation time, on r²SCAN's bands with spin–orbit coupling", "program": "The DFT code and BoltzTraP2 26.3.1", "known_error": "In our tests on 18 doped crystals with gaps under 1 eV in r²SCAN, it missed 76 measured coefficients by 24 μV/K in the median, and nine in ten by under 100."}, "notes": ["BoltzTraP2 interpolated the bands from 277 k-points that symmetry leaves distinct, and misses further points near the edges by about 2 meV.", "In an intermetallic compound of a transition metal, HSE06 can make the gap far too wide.", "Each mass is that of one parabolic band with as many electrons and the same conductivity or Seebeck coefficient. Those are of the electrons alone, and count the undoped crystal's own among them.", "The values without an axis are for grains of all orientations side by side.", "While one sign of carrier conducts, the coefficient depends on how the relaxation time changes with energy, and not on its length. The second set of values has scattering in proportion to the density of states, which in doped crystals missed measurements by more, nearly always falling short, and sometimes had the wrong sign.", "Doping only moves the Fermi level in the static crystal's bands, which is crude at 10²¹ per cm³. Phonon drag and polarons are left out, and whether the crystal can be so doped or so heated isn't calculated."], "caution": "Some of these results are doubtful; see the notes after them.", "values": {"net_doping_per_cm3": [1e+18, 1e+19, 1e+20, 1e+21], "seebeck_coefficient_microvolt_per_K": {"300 K": [-536, -342, -173, -59], "600 K": [-467, -455, -267, -112], "900 K": [-152, -325, -322, -151]}, "seebeck_coefficient_with_scattering_by_density_of_states_microvolt_per_K": {"300 K": [-441, -251, -106, -21], "600 K": [-446, -367, -188, -53], "900 K": [-206, -306, -242, -87]}, "seebeck_coefficient_by_axis_microvolt_per_K": {"a": {"300 K": [-541, -348, -181, -68], "600 K": [-377, -468, -282, -125], "900 K": [-59, -275, -338, -166]}, "c": {"300 K": [-531, -336, -166, -48], "600 K": [-578, -441, -251, -94], "900 K": [-325, -398, -302, -128]}}, "conductivity_over_relaxation_time_1e18_per_ohm_m_s": {"300 K": [0.033, 0.33, 3.4, 34], "600 K": [0.046, 0.34, 3.4, 33], "900 K": [0.41, 0.54, 3.3, 31]}, "conductivity_over_relaxation_time_by_axis_1e18_per_ohm_m_s": {"a": {"300 K": [0.023, 0.23, 2.4, 29], "600 K": [0.038, 0.26, 2.6, 29], "900 K": [0.4, 0.48, 2.8, 28]}, "c": {"300 K": [0.053, 0.53, 5.2, 45], "600 K": [0.061, 0.5, 4.9, 41], "900 K": [0.43, 0.66, 4.4, 37]}}, "undoped_seebeck_coefficient_microvolt_per_K": {"300 K": 85, "600 K": -65, "900 K": -124}, "undoped_seebeck_coefficient_with_scattering_by_density_of_states_microvolt_per_K": {"300 K": -198, "600 K": -184, "900 K": -187}, "undoped_seebeck_coefficient_by_axis_microvolt_per_K": {"a": {"300 K": 489, "600 K": 122, "900 K": -28}, "c": {"300 K": -986, "600 K": -459, "900 K": -308}}, "undoped_conductivity_over_relaxation_time_1e18_per_ohm_m_s": {"300 K": 2.9e-05, "600 K": 0.03, "900 K": 0.4}, "undoped_conductivity_over_relaxation_time_by_axis_1e18_per_ohm_m_s": {"a": {"300 K": 3.2e-05, "600 K": 0.03, "900 K": 0.4}, "c": {"300 K": 2.4e-05, "600 K": 0.029, "900 K": 0.41}}, "undoped_carriers_of_each_sign_per_cm3": {"300 K": 420000000000000.0, "600 K": 4.9e+17, "900 K": 7.5e+18}, "fermi_level_above_the_conduction_band_bottom_eV": {"300 K": [-0.09, -0.02, 0.06, 0.23], "600 K": [-0.23, -0.12, 0.01, 0.21], "900 K": [-0.26, -0.22, -0.06, 0.18]}, "conductivity_mass_in_electron_masses": {"300 K": [0.85, 0.85, 0.84, 0.82], "600 K": [0.84, 0.84, 0.83, 0.85], "900 K": [0.86, 0.86, 0.86, 0.9]}, "seebeck_mass_in_electron_masses": {"300 K": [1.4, 1.4, 1.6, 2.0], "600 K": [1.8, 1.8, 1.8, 2.1], "900 K": [1.9, 1.9, 1.9, 2.0]}, "highest_power_factor_over_relaxation_time_1e10_W_per_m_K2_s": {"300 K": 12, "600 K": 42, "900 K": 71}, "doping_at_that_power_factor_per_cm3": {"300 K": 4e+20, "600 K": 1e+21, "900 K": 1e+21}, "seebeck_coefficient_at_that_power_factor_microvolt_per_K": {"300 K": -97, "600 K": -112, "900 K": -151}, "with_a_coefficient_of_at_least_100_microvolt_per_K": {"highest_power_factor_over_relaxation_time_1e10_W_per_m_K2_s": {"300 K": 12}, "doping_at_that_power_factor_per_cm3": {"300 K": 4e+20}, "seebeck_coefficient_at_that_power_factor_microvolt_per_K": {"300 K": -100}}, "gap_of_these_bands_eV": 0.59}, "structure": {"cell": {"a": 6.191, "c": 12.17}, "sites": [["Hf", "4d", 0, 0.5, 0.25], ["Zr", "2a", 0, 0, 0], ["Ni", "8i", 0.2347, 0.2347, 0.1311], ["Bi", "4c", 0, 0.5, 0], ["Bi", "4e", 0, 0, 0.2686]], "relaxed_in": "r²SCAN", "starting_structure": "a calculated one from the Open Quantum Materials Database"}, "ground_state": {"method": "r²SCAN", "program": "dft", "energy_above_hull_meV_per_atom": 0, "magnetic_order": "none"}, "notes_on_the_results": {"notes": ["The undoped crystal's own electrons and holes change the coefficient by 10 μV/K or more up to 10¹⁸ per cm³ at 600 K and up to 10¹⁹ at 900 K, and the second set's often at heavier doping and lower temperature too. Those values hang on the gap, and on giving electrons and holes the same relaxation time. HSE06 gives these bands a gap of 0.63 eV.", "The bands have a gap of 0.59 eV, against a gap of 0.64 eV without spin–orbit coupling.", "Within 0.3 eV of their bottom, the conduction bands have minima at the zone-boundary point k = (0, 0, 1) (one valley), at a point near k = (0.08, 0, 1) (one valley, in one spin–orbit branch, 0.06 eV higher), at the zone-boundary point k = (0, 0, 1) (one valley, in one spin–orbit branch, 0.12 eV higher), at the zone-boundary point k = (0, 0, 1) (one valley, 0.26 eV higher) and further off at other points. Here k is in the reciprocal axes of the conventional cell. Valleys with a barrier of under 15 meV between them count as one. Where the coupling parts the spins, a valley that is named for a point may lie beside it.", "The undoped values hang on the gap, and the coefficient above all on the assumption that electrons and holes have the same relaxation time. At 300 K the two sets disagree even in its sign, so the bands alone don't settle it. At 300 K they hold only for a perfect crystal, since a real one's defects can outnumber so few carriers. At 300 K the coefficient can be tens of μV/K off, since the sums count no state over 18 kT from the Fermi level.", "The highest power factor is sought among the dopings of 10¹⁷ to 10²¹ per cm³ that give the coefficient the carriers' own sign, and leave the Fermi level within 0.5 eV of the gap. At 600 and 900 K it is still rising at one of those limits. At 300 K its coefficient is under 100 μV/K in size, so the carriers' own conduction of heat would leave a poor thermoelectric.", "The remaining notes are on the crystal's structure and ground state.", "Spin–orbit coupling narrows the gap in r²SCAN little, if at all. In our tests on such compounds of Pb, Bi or Po, that gap was typically 20 to 30% narrower than HSE06's, which may itself be too wide."]}, "run_times": {"this_property": ["r²SCAN+SOC single point with band energies, 3 runs (11 atoms, 75 k-points): from 70 s (bands at 27 k-points) to 2.3 min (bands at 162 k-points) on 16 vCPUs (Intel Xeon), summing to 5.4 min.", "BoltzTraP2, band interpolation and Boltzmann transport (11 atoms, 24 bands, 277 irreducible k-points): 10 s on 4 vCPUs (AMD EPYC).", "BoltzTraP2, band interpolation and search for valleys (11 atoms, 24 bands, 277 irreducible k-points): 3 s on 4 vCPUs (AMD EPYC).", "Together these used 87 vCPU-minutes."]}}